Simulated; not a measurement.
{"formula": "Pu2(CN2)N2", "space_group": "P-3m1", "property": "band gap", "method": {"name": "HSE06, without phonons or spin–orbit coupling", "program": "dft", "known_error": "We have no test on such magnets, and in our tests on four magnetic dioxides of actinides HSE06 missed the measured gap by 0.3 eV on average."}, "notes": ["The least direct gap is taken within one spin.", "Spin–orbit coupling, which is left out, splits the 5f bands of plutonium, and may change this gap markedly.", "HSE06's band edges were sought on its k-mesh, at points where the ground state's bands lie at or near their edges, and where its own levels pointed to a narrower gap. So a place that symmetry doesn't fix is usually taken from those bands, and is only rough.", "HSE06 with spin–orbit coupling isn't set up here for magnets.", "Coordinates of k are in the reciprocal axes of the conventional cell.", "The remaining notes are on the crystal's structure and ground state.", "A partly filled 5f shell has several states in r²SCAN, and a calculation can end in one that is up to 0.1 eV per atom above the lowest, with another gap and another ranking of the magnetic orders.", "r²SCAN puts the filled 5f levels of plutonium too high and the empty ones too low, so the real gap may be much wider than r²SCAN's. Spin–orbit coupling, which is left out, splits the 5f bands of plutonium, and may change the band gap markedly.", "r²SCAN can choose the wrong magnetic order, or give one to a crystal that really has none."], "caution": "The crystal's structure or ground state is in some doubt; see the notes after the results.", "values": {"band_gap_eV": 1.54, "gap_type": "indirect", "valence_top_at": "near k = (0.33, 0.25, 0)", "conduction_bottom_at": "L", "least_direct_gap_eV": 1.67, "least_direct_gap_at": "L", "band_gap_with_spin_orbit_eV": null}, "structure": {"cell": {"a": 3.809, "c": 8.139}, "sites": [["Pu", "2d", "1/3", "2/3", 0.3264], ["C", "1a", 0, 0, 0], ["N", "2c", 0, 0, 0.1509], ["N", "2d", "1/3", "2/3", 0.6014]], "relaxed_in": "r²SCAN", "starting_structure": "a guess, made by putting other elements into another crystal's structure, and relaxing or resizing it with learned potentials"}, "ground_state": {"method": "r²SCAN", "program": "dft", "energy_above_hull_meV_per_atom": null, "band_gap_eV": 0.4, "magnetic_order": "ferromagnetic"}, "notes_on_the_results": {"notes": ["Both edges belong to the majority spin.", "The ground state has less symmetry than the structure that is given, so an edge may lie at only some of the k-points that this structure makes equivalent.", "The remaining notes are on the crystal's structure and ground state.", "The ground state's moments on plutonium are the spins alone, without the orbital moments that spin–orbit coupling brings. The real moments on plutonium, and their order, may be quite different, or they may vanish.", "An order of the f orbitals strains the crystal by up to 0.8% and shifts atoms by up to 0.06 Å, which is averaged out in the structure that is given.", "The f electrons can settle in several states here, and a plain start needn't reach the lowest. So after a first relaxation and search of the magnetic orders, the DFT code searched for it, on coarse settings and with no symmetry imposed. The r²SCAN structure and order were then found again, starting from that search's orbitals, which may have less symmetry than the structure that is given. A lower state may still exist, as in a larger cell. The crystal isn't compared with competing phases, since their orbitals weren't searched in that way. The ground state wasn't run with spin–orbit coupling, since such a run can't be started from chosen orbitals here."]}, "run_times": {"this_property": ["HSE06 single point, 4 runs (7 atoms, 96 k-points, spin-polarised): 9.7 to 28 min each on 16 vCPUs (Intel Xeon), summing to 63 min.", "PBEsol+U single point (7 atoms, 24 k-points, spin-polarised): 64 s on 4 vCPUs (Intel Xeon).", "PBEsol+U single point (7 atoms, 24 k-points, spin-polarised): 6 s on 16 vCPUs (Intel Xeon).", "PBEsol+U search for the lowest filling of the orbitals (7 atoms, 24 k-points, spin-polarised, light settings): 90 s on 4 vCPUs (Intel Xeon).", "Together these used 17 vCPU-hours."]}}